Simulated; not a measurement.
{"formula": "Ca2Cu2In", "space_group": "Immm", "property": "optical response and colour of a metal", "method": {"name": "r²SCAN", "program": "dft", "known_error": "In our tests on 21 metals, its reflectance near 633 nm missed the measured one by 4 percentage points in the median, but by 19 to 28 in copper, TiN and AuAl₂, and in an earlier test by 38 in VN."}, "notes": ["The spectrum is that of independent particles, without local fields or spin–orbit coupling. The free electrons' damping isn't calculated, but taken as 0.1 eV. The transitions between bands are smeared by 0.1 eV, and their lifetimes, which would smooth peaks and dips, are left out.", "A reflectance is a flat surface's at normal incidence, and the colour is that of its mirror reflection in daylight. They and ε are means over polarisations. The film is free-standing and has that mean ε, and the sunlight is AM1.5G. The sphere is far smaller than the wavelength, and a value for a range is a mean over photon energy.", "r²SCAN puts the filled d bands of Cu too high, so any transitions from them begin too low, in a true metal by some tenths of an eV.", "The lowest plasmon is taken as the first energy at which ε₁ rises through zero with an ε₂ under 2, or under 5 if that zero is sharp. The strongest peak of energy loss can lie far higher. Over 8 eV ε₁ often grazes zero, so the plasmon can be many eV wide, and another zero could have counted. Its energy hasn't been tested against measurement."], "values": {"unscreened_plasma_energy_of_free_electrons_eV": 4.29, "least_unscreened_plasma_energy_over_polarisations_eV": 3.02, "polarisation_of_plasmon_and_onset": "along a", "lowest_plasmon_eV": 11.13, "interband_onset_eV": null, "reflectance_percent": {"450 nm": 59, "550 nm": 68, "633 nm": 72, "650 nm": 71}, "permittivity_at_633_nm": {"ε1": -12, "ε2": 8.5}, "interband_ε2": {"0.5 eV": 50, "0.75 eV": 70, "1 eV": 60, "1.25 eV": 38, "1.5 eV": 17, "2 eV": 8.0, "3 eV": 4.8, "5 eV": 5.5}, "plasmonic_quality_−ε1/ε2_at_633_nm": 1.4, "colour_CIELAB": {"L*": 86, "a*": 1, "b*": 8, "C*": 8}, "sunlight_absorbed_by_an_opaque_piece_percent": 29, "daylight_through_a_10_nm_film_percent": 44, "width_of_hyperbolic_range_eV": 0.0, "absorption_of_a_small_sphere_in_water_um2_per_um3": {"400 to 700 nm": 32, "700 to 1350 nm": 4.4}, "mean_interband_ε2_from_800_to_2500_nm": 49}, "structure": {"cell": {"a": 4.347, "b": 5.742, "c": 8.93}, "sites": [["Ca", "4i", 0, 0, 0.2981], ["Cu", "4g", 0, 0.285, 0], ["In", "2b", 0, 0.5, 0.5]], "relaxed_in": "r²SCAN", "starting_structure": "a calculated one from the Open Quantum Materials Database"}, "ground_state": {"method": "r²SCAN", "program": "dft", "energy_above_hull_meV_per_atom": 22, "magnetic_order": "none"}, "notes_on_the_results": {"notes": ["The free electrons' plasma energy is 4.29 eV (5.5 along a, 4.0 along b and 3.0 along c). The plasmon is given for light polarised along a, where the crystal conducts best. That polarisation's ε₁ first rises through zero at 3.72 eV, but with an ε₂ of 3.6 that is too damped to count as a plasmon. With such a loss a zero counts only if its width is under a fifth of its energy, and this one's width is 1.25 eV. The lowest zero that is sharp, or has little loss, is the plasmon at 11.13 eV.", "Up to 8 eV, the mean ε₂ of the transitions between bands has local peaks of 70 at 0.8 eV and 5.5 at 5.0 eV. For light polarised along a, the ε₂ of the transitions between bands is already over 1 at 0.3 eV, the lowest energy that is looked at, so no onset is given. A clear window, in which it stays under 1 just above the plasmon, is looked for only where the plasmon lies under 5 eV.", "At 633 nm, by axis, ε is −16 + 5.2i along a, −18 + 10i along b and −2.0 + 10i along c. Depending on the polarisation, it reflects 87% along a, 81% along b and 47% along c, a contrast of 39 points by the unrounded values.", "Between 0.5 and 5 eV, a small sphere of it in water absorbs with its most prominent peak at 3.68 eV, where its cross-section for each volume is 81 μm² per μm³ and ε is −3.4 + 2.8i for the polarisation that absorbs most. The sphere's plasmon needs ε₁ near −3.5 and a small ε₂.", "From 3.38 eV to 4.35 eV, ε₁ is negative for one polarisation and positive for another, and that is the widest of several such stretches. But to count as hyperbolic it has to be larger in size than ε₂ in both, and no such range is 0.05 eV wide. Within that stretch it comes nearest at 4.00 eV, where ε is 0.78 + 5.4i along a, −2.0 + 2.7i along b and 2.4 + 5.8i along c."]}, "run_times": {"this_property": ["r²SCAN single point with independent-particle optics (5 atoms, 576 k-points, 288-point k-mesh for the optics, 78 bands, k·p interpolation between the k-points): 49 s on 4 vCPUs (AMD EPYC)."]}}